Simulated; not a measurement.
{"formula": "AgAlS2", "space_group": "I-42d", "property": "effective masses", "method": {"name": "r²SCAN without spin–orbit coupling or phonons, as the bare bands' conductivity masses, averaged over each edge's carriers at 300 K", "program": "The DFT code and BoltzTraP2 26.3.1", "known_error": "In our tests against HSE06 with spin–orbit coupling, r²SCAN's mean masses were 8% off for the electrons of 12 semiconductors and 13% off for the holes of nine, which were mostly too light."}, "notes": ["A carrier's mass is the harmonic mean over directions.", "The distance to the next band is the least at one k-point, among the states within 0.1 eV of the edge.", "Coordinates of k are in the reciprocal axes of the conventional cell.", "The remaining notes are on the crystal's structure and ground state.", "r²SCAN puts Cu's and Ag's filled d levels too high, so such a compound's gap is typically 0.6 to 1.1 eV too narrow, and can close."], "values": {"electron_mass_mₑ": 0.25, "electron_masses_by_direction_mₑ": {"in the ab plane": 0.25, "along c": 0.25}, "electron_density_of_states_mass_mₑ": 0.25, "effective_density_of_conduction_states_at_300_K_per_cm3": 3.1e+18, "conduction_bottom_at": "Γ", "distance_to_the_next_conduction_band_eV": 0.65, "hole_mass_mₑ": 2.2, "hole_masses_by_direction_mₑ": {"in the ab plane": 1.9, "along c": 3.5}, "hole_density_of_states_mass_mₑ": 6.3, "effective_density_of_valence_states_at_300_K_per_cm3": 4e+20, "valence_top_at": "near k = (0.57, 0, 0)", "distance_to_the_next_valence_band_eV": 0.24}, "structure": {"cell": {"a": 5.731, "c": 10.342}, "sites": [["Ag", "4a", 0, 0, 0], ["Al", "4b", 0, 0, 0.5], ["S", "8d", 0.2952, 0.25, 0.125]], "relaxed_in": "r²SCAN", "starting_structure": "a measured one from the Crystallography Open Database"}, "ground_state": {"method": "r²SCAN", "program": "dft", "energy_above_hull_meV_per_atom": 0, "magnetic_order": "none"}, "run_times": {"this_property": ["r²SCAN single point with band energies, 2 runs (8 atoms, 75 k-points): 5 s (bands at 38 k-points) and 6 s (bands at 44 k-points) on 4 vCPUs (AMD EPYC).", "r²SCAN single point with band energies, 4 runs (8 atoms, 75 k-points): from 12 s (bands at 256 k-points) to 22 s (bands at 320 k-points) on 16 vCPUs, summing to 65 s.", "BoltzTraP2, band interpolation and Boltzmann transport (8 atoms, 4 bands, 505 irreducible k-points): 24 s on 4 vCPUs (AMD EPYC).", "Together these used 20 vCPU-minutes."]}}